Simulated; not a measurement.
{"formula": "MnSn2Se3", "space_group": "Pnma", "property": "electric field gradients and quadrupole couplings", "method": {"name": "r²SCAN+rVV10", "program": "dft", "known_error": "In our tests on 74 crystals, none a known magnet or with a U, 83 quadrupole couplings lay typically 10% from the measured ones, but small ones can be far off, and in four salts with nearly degenerate d orbitals Fe's Mössbauer splittings were mostly 1.6 to 3 times too large."}, "notes": ["The gradients are for atoms at rest. Vzz is the tensor's principal value of largest size. A coupling is the size of eQVzz/h, for the isotope's tabulated quadrupole moment Q (Stone, IAEA, INDC(NDS)-0833, 2021). A site's number counts its element's sites in the structure's order.", "Spin–orbit coupling is left out, which can move the gradients at and beside Sn. In our tests it moved some heavy elements' by next to nothing, and Bi's in Bi₂Se₃ by over half.", "The gradients are those of the magnetic state, whose order, uneven filling of the orbitals or slight distortion can give a site a gradient or an asymmetry that the structure's symmetry forbids. Where it makes a site's atoms differ, the largest is given. An NQR line leaves out the hyperfine field of that order, which would split it.", "The remaining notes are on the crystal's structure and ground state.", "Without a U, the gap in r²SCAN+rVV10 of a compound with moments on an open d shell can be several times too narrow.", "r²SCAN+rVV10 can choose the wrong magnetic order, or give one to a crystal that really has none."], "caution": "Some of these results are doubtful; see the notes after them.", "structure": {"cell": {"a": 8.817, "b": 4.155, "c": 17.6}, "sites": [["Mn", "4c", 0.1247, 0.25, 0.1307], ["Sn", "4c", 0.0688, 0.25, 0.7378], ["Sn", "4c", 0.1973, 0.25, 0.4584], ["Se", "4c", 0.0268, 0.25, 0.8952], ["Se", "4c", 0.1498, 0.25, 0.2735], ["Se", "4c", 0.3724, 0.25, 0.0614]], "relaxed_in": "r²SCAN+rVV10", "starting_structure": "a calculated one from the Alexandria database"}, "values": {"sites": {"Mn": {"Vzz_1e21_V_per_m2": 1.09, "asymmetry": 0.81, "Vzz_axis": "at 65° to its shortest bond (to Se)", "isotope": "55Mn", "quadrupole_coupling_size_MHz": 8.66, "highest_NQR_line_MHz": 2.36}, "Sn1": {"Vzz_1e21_V_per_m2": -6.94, "asymmetry": 0.02}, "Sn2": {"Vzz_1e21_V_per_m2": 9.99, "asymmetry": 0.56}, "Se1": {"Vzz_1e21_V_per_m2": 10.4, "asymmetry": 0.26}, "Se2": {"Vzz_1e21_V_per_m2": -8.99, "asymmetry": 0.17}, "Se3": {"Vzz_1e21_V_per_m2": -2.49, "asymmetry": 0.1}}}, "ground_state": {"method": "r²SCAN+rVV10", "program": "dft", "energy_above_hull_meV_per_atom": 96, "magnetic_order": "antiferromagnetic"}, "notes_on_the_results": {"notes": ["By Löwdin's projections, Mn's d orbitals hold 5.41 electrons, and dxy + dx²−y² − (dxz + dyz)/2 − dz² is +0.02, with z along the axis of Vzz. These counts move charge from anions to cations, so they compare only between sites with like neighbours, and to about 0.03 electron. A positive imbalance makes Vzz more positive, but uneven p orbitals, which aren't counted, often outweigh it.", "Where the asymmetry is near 1, Vzz's sign and axis say little."]}, "run_times": {"this_property": ["r²SCAN+rVV10 single point with electric field gradients (48 atoms, 36 k-points, spin-polarised): 3.6 min on 16 vCPUs (Intel Xeon).", "r²SCAN+rVV10 single point (48 atoms, 36 k-points, spin-polarised): 3.1 min on 16 vCPUs (Intel Xeon).", "Together these used 1.8 vCPU-hours."]}}